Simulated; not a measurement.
{"formula": "Pt6GaSi", "space_group": "I-42m", "property": "electric field gradients and quadrupole couplings", "method": {"name": "r²SCAN", "program": "dft", "known_error": "These runs use's own PAW data, which differ from the ground state's."}, "notes": ["The gradients are for atoms at rest. Vzz is the tensor's principal value of largest size. A coupling is the size of eQVzz/h, for the isotope's tabulated quadrupole moment Q (Stone, IAEA, INDC(NDS)-0833, 2021). A site's number counts its element's sites in the structure's order.", "Spin–orbit coupling is left out, which can move the gradients at and beside Pt. In our tests it moved some heavy elements' by next to nothing, and Bi's in Bi₂Se₃ by over half."], "caution": "Some of these results are doubtful; see the notes after them.", "structure": {"cell": {"a": 5.479, "c": 7.927}, "sites": [["Pt", "4c", 0, 0.5, 0], ["Pt", "8i", 0.1891, 0.1891, 0.2601], ["Ga", "2a", 0, 0, 0], ["Si", "2b", 0, 0, 0.5]], "relaxed_in": "r²SCAN", "starting_structure": "a guess, made by putting other elements into another crystal's structure, and relaxing or resizing it with learned potentials"}, "values": {"sites": {"Pt1": {"Vzz_1e21_V_per_m2": -14.0, "asymmetry": 0.02, "Vzz_axis": "along c"}, "Pt2": {"Vzz_1e21_V_per_m2": 12.1, "asymmetry": 0.95, "Vzz_axis": "at 20° to its shortest bond (to Si)"}, "Ga": {"Vzz_1e21_V_per_m2": -5.43, "asymmetry": 0.0, "isotope": "69Ga", "quadrupole_coupling_size_MHz": 22.5, "highest_NQR_line_MHz": 11.2}, "Si": {"Vzz_1e21_V_per_m2": -3.48, "asymmetry": 0.0}}}, "ground_state": {"method": "r²SCAN", "program": "dft", "energy_above_hull_meV_per_atom": 44, "magnetic_order": "none"}, "notes_on_the_results": {"notes": ["By Löwdin's projections in the DFT code, Pt1's d orbitals hold 9.01 electrons, and dxy + dx²−y² − (dxz + dyz)/2 − dz² is −0.01, with z along the axis of Vzz; Pt2's d orbitals hold 9.00 electrons, and dxy + dx²−y² − (dxz + dyz)/2 − dz² is +0.11, with z along the axis of Vzz. These counts move charge from anions to cations, so they compare only between sites with like neighbours, and to about 0.03 electron. A positive imbalance makes Vzz more positive, but uneven p orbitals, which aren't counted, often outweigh it.", "The gradient at Pt1 and Pt2 is what is left of large parts that cancel.", "At Ga and Si, a coarser mesh of k-points may change the gradient by up to a quarter, or by 0.04 × 10²¹ V/m² where it is small.", "We haven't compared a gradient at Pt1 and Pt2 with measurement, so the known error doesn't cover it.", "Where the asymmetry is near 1, Vzz's sign and axis say little."]}, "run_times": {"this_property": ["r²SCAN single point with electric field gradients (8 atoms, 15×15×15 k-mesh): 65 s on 4 vCPUs (Intel Xeon).", "r²SCAN single point with electric field gradients on a coarser k-mesh as a check (8 atoms, 12×12×12 k-mesh): 94 s on 4 vCPUs (Intel Xeon).", "r²SCAN single point (8 atoms, 9×9×9 k-mesh): 32 s on 4 vCPUs (AMD EPYC).", "Together these used 13 vCPU-minutes."]}}